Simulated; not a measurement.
{"formula": "Rb2CeMnO4", "space_group": "P2/m", "property": "band gap and magnetic moments under pressure", "method": {"name": "r²SCAN+U (U = 1 eV on Ce and 1.7 eV on Mn), from cells of slightly less and more volume with the shape and atoms relaxed, at 0 K", "program": "dft", "known_error": "In our tests of r²SCAN on nine mostly stiff crystals without moments, the gap's dE/d ln V was on average 1.0 eV from the measured one and its dE/dP 7 meV per GPa, though a soft crystal's error per GPa can be many times that, and those tests say nothing of a magnet's slopes."}, "notes": ["The remaining notes are on the crystal's structure and ground state.", "In our tests on oxides of divalent Mn or Ni, the gap in r²SCAN with a U was mostly too narrow, by up to 1.8 eV.", "r²SCAN+U can choose the wrong magnetic order, or give one to a crystal that really has none."], "values": {"gap_slope_with_pressure_meV_per_GPa": -20.7, "gap_slope_with_log_volume_eV": 1.68, "least_direct_gap_slope_with_log_volume_eV": 1.68, "log_moment_slope_with_log_volume": 0.03, "hydrostatic_bulk_modulus_GPa": 81.2}, "structure": {"cell": {"a": 5.789, "b": 3.55, "c": 6.755, "beta": 106.96}, "sites": [["Rb", "1a", 0, 0, 0], ["Rb", "1e", 0.5, 0.5, 0], ["Ce", "1f", 0, 0.5, 0.5], ["Mn", "1g", 0.5, 0, 0.5], ["O", "2m", 0.2257, 0, 0.6789], ["O", "2n", 0.2653, 0.5, 0.3242]], "relaxed_in": "r²SCAN+U (U = 1 eV on Ce and 1.7 eV on Mn)", "starting_structure": "a calculated one from the Alexandria database"}, "ground_state": {"method": "r²SCAN+U", "program": "dft", "energy_above_hull_meV_per_atom": 57, "band_gap_eV": 1.56, "magnetic_order": "antiferromagnetic"}, "notes_on_the_results": {"notes": ["With 2% less and more volume (steps of 0.02 in ln V), and the shape and atoms relaxed, in the same magnetic order, the pressure changes by +1.70 and −1.55 GPa, which is a bulk modulus of 81.2 GPa. Each 1% of volume changes a by 0.35%, b by 0.28% and c by 0.32%, and the angles too.", "The r²SCAN+U gap changes by −35 meV when squeezed and by +32 meV when stretched, so dE/d ln V is 1.68 eV and dE/dP is −20.7 meV per GPa.", "The gap stays direct, so the least direct gap has nearly the same slope.", "The integral of the spin density's size, which is 0.62 μB per atom, changes by −0.07% when squeezed and by +0.06% when stretched, so d ln m/d ln V is 0.03."]}, "run_times": {"this_property": ["r²SCAN+U relaxation in a fixed cell, 7 runs (16 atoms, 140 k-points, spin-polarised): from 66 s (4 steps) to 3.9 min (3 steps) on 16 vCPUs (Intel Xeon), summing to 16 min.", "r²SCAN+U single point with band energies, 3 runs (16 atoms, 140 k-points, bands at 44 k-points, spin-polarised): 28 to 44 s each on 16 vCPUs (Intel Xeon), summing to 1.9 min.", "Together these used 4.8 vCPU-hours."]}}